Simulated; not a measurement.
{"formula": "C14H6K2O18Tb2", "space_group": "P-1", "property": "band gap under pressure", "method": {"name": "r²SCAN+rVV10, from cells of slightly less and more volume with the shape and atoms relaxed, at 0 K", "program": "our DFT code", "known_error": "In our tests of r²SCAN on nine mostly stiff crystals without moments, the gap's dE/d ln V was on average 1.0 eV from the measured one and its dE/dP 7 meV per GPa, though a soft crystal's error per GPa can be many times that; none of those tests used our PAW files with 4f in the core."}, "notes": ["With 4f held in the core, the band edges are those of the other electrons, and the real crystal may have a 4f level between them.", "The remaining notes are on the crystal's structure and ground state.", "Tb is calculated as trivalent, with its 4f electrons held in the core, so their moment and levels are left out. Its PAW file is pslibrary's, regenerated with an added f projector that was set by agreement with VASP.", "Tb's filled 4f level can really lie above the anions' bands, and narrow the gap greatly.", "The gap in r²SCAN+rVV10 is usually too narrow, unless a real 4f level lies inside it."], "caution": "Some of these results are doubtful; see the notes after them.", "values": {"gap_slope_with_pressure_meV_per_GPa": -25.7, "gap_slope_with_log_volume_eV": 0.88, "least_direct_gap_slope_with_log_volume_eV": 0.87, "hydrostatic_bulk_modulus_GPa": 34.1}, "structure": {"cell": {"a": 6.619, "b": 7.488, "c": 10.797, "alpha": 100.44, "beta": 103.08, "gamma": 106.99}, "sites": [["K", "2i", 0.1317, 0.3765, 0.3966], ["Tb", "2i", 0.1313, 0.8463, 0.2467], ["H", "2i", 0.1344, 0.1754, 0.1102], ["H", "2i", 0.363, 0.2307, 0.2249], ["H", "2i", 0.4399, 0.7848, 0.9357], ["C", "2i", 0.0315, 0.4375, 0.045], ["C", "2i", 0.2964, 0.4799, 0.7259], ["C", "2i", 0.3682, 0.1316, 0.8067], ["C", "2i", 0.4004, 0.4858, 0.8671], ["C", "2i", 0.4346, 0.3246, 0.9042], ["C", "2i", 0.466, 0.6594, 0.964], ["C", "2i", 0.484, 0.0995, 0.5085], ["O", "2i", 0.0078, 0.2667, 0.9883], ["O", "2i", 0.1009, 0.5146, 0.1662], ["O", "2i", 0.1116, 0.3472, 0.6625], ["O", "2i", 0.1649, 0.0363, 0.7561], ["O", "2i", 0.2089, 0.1383, 0.1853], ["O", "2i", 0.3065, 0.1017, 0.4378], ["O", "2i", 0.3635, 0.759, 0.4089], ["O", "2i", 0.392, 0.6088, 0.6789], ["O", "2i", 0.4797, 0.9259, 0.2138]], "relaxed_in": "r²SCAN+rVV10", "starting_structure": "a measured one from the Crystallography Open Database"}, "ground_state": {"method": "r²SCAN+rVV10", "program": "our DFT code", "energy_above_hull_meV_per_atom": 98, "band_gap_eV": 3.48, "magnetic_order_without_4f_moments": "none"}, "notes_on_the_results": {"notes": ["With 2% less and more volume (steps of 0.02 in ln V), and the shape and atoms relaxed, the pressure changes by +0.73 and −0.63 GPa, which is a bulk modulus of 34.1 GPa. Each 1% of volume changes a by 0.23%, b by 0.30% and c by 0.60%, and the angles too.", "The r²SCAN+rVV10 gap changes by −20 meV when squeezed and by +15 meV when stretched, so dE/d ln V is 0.88 eV and dE/dP is −25.7 meV per GPa.", "The gap stays direct, so the least direct gap has nearly the same slope.", "A slope of under 1 eV in the volume is within the method's error, so even its sign is unsure."]}, "run_times": {"this_property": ["Our DFT code, r²SCAN+rVV10 relaxation in a fixed cell, 9 runs (42 atoms, 96 k-points): from 63 s (9 steps) to 2.9 min (8 steps) on 16 vCPUs, summing to 17 min.", "Our DFT code, r²SCAN+rVV10 single point with band energies, 3 runs (42 atoms, 24 k-points): from 12 s (bands at 82 k-points) to 33 s (bands at 45 k-points) on 16 vCPUs, summing to 63 s.", "Together these used 4.7 vCPU-hours."]}}